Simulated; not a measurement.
{"material": "amorphous Si₆₃Sr₃₇ oxide", "family": "silicate glasses and oxynitrides", "design": {"base": "Si", "second": "Sr", "second_percent": 37, "third": null, "third_percent": 0, "fourth": null, "fourth_percent": 0, "nitrogen": 0}, "nominal_atomic_percent": {"O": 61.98, "Si": 23.95, "Sr": 14.07}, "method": "One cell of this glass, which learned potentials quenched from the melt and DFT then relaxed. One cell's values scatter about the glass's. Springs kept the hot anions from pairing. So fast a quench leaves more disorder than a real glass has, and the composition may really crystallise or unmix. VASP then calculated the cells in r²SCAN+rVV10 at one k-point, without spin. A cell counts as relaxed if no force is over 0.15 eV/Å. A learned potential proposes how the ions follow a strain or a field, and directions in which it slides are pinned. That can leave one cell's modulus a fifth too high. The moduli are Voigt's averages, an upper bound. Neighbours are counted within 1.32 times the cation's usual distance to its three nearest anions, and their means are over the cations. The mean bond length averages each kind of bond's median. The formation energy is from the elements' crystals and molecules, whose runs had their own cutoff and k-meshes, with no correction. The electrons' responses are plain r²SCAN's. The spectrum is of independent electrons on a finer mesh, with the empty bands raised by HSE06's shift. Tauc's line is fitted where α is 30,000 to 200,000 per cm, and no gap is given where it ends well below the cells' lowest transitions. The index is at 633 nm, from ε∞ in a finite field, with that spectrum's dispersion.", "check_against_measurements": {"summary": "Against measurements on dense films and bulk glasses of oxides and oxynitrides, this method's mean error, and its root-mean-square error in a change, were: density 1% low and 5% (45 cases); Young's modulus 18% low and 21% (29 cases); index 1% high and 3% (34 cases); dielectric constant κ 3% low and 37% (76 cases); Tauc gap 13% low and 23% (31 cases, and 1 with no value). Over amorphous materials of all sorts, they were 1% high and 2% for 50 bond lengths, and 1% high and 13% for 53 coordination numbers. No formation energy or thermal conductivity was compared.", "properties": {"density": {"bar": "met", "least_change_taken_as_resolved": "12%"}, "Young's modulus": {"bar": "missed, with an error in a change of 21% (23% among films), against a bar of 11% and 64% for predicting no change", "least_change_taken_as_resolved": "26%"}, "refractive index": {"bar": "missed, with an error in a change of 4.1% among films, against a bar of 3.5% and 19% for predicting no change", "least_change_taken_as_resolved": "7%"}, "dielectric constant κ": {"bar": "missed, with an error in a change of 37% (45% among films), against a bar of 15% and 90% for predicting no change", "least_change_taken_as_resolved": "57%"}, "Tauc gap": {"bar": "missed, with an error in a change of 23%, against a bar of 9% and 39% for predicting no change", "least_change_taken_as_resolved": "26%"}, "mean bond length": {"bar": "missed, with an error in a change of 2.7% among films, against a bar of 2% and 22% for predicting no change", "least_change_taken_as_resolved": "4%"}, "mean coordination number": {"bar": "missed, with an error in a change of 13% (15% among films), against a bar of 10% and 69% for predicting no change", "least_change_taken_as_resolved": "17%"}}}, "atoms_in_the_cell": {"O": 62, "Si": 24, "Sr": 14}, "density_g_per_cm3": 3.344, "youngs_modulus_gpa": 61.534, "mean_coordination": 5.184, "mean_bond_length_angstrom": 2.149, "formation_energy_ev_per_atom": -3.125, "bulk_modulus_gpa": 38.058, "shear_modulus_gpa": 25.003, "failures": [], "structure_from_the_learned_potential": {"cubic_cell_side_angstrom": 11.394, "positions_angstrom": {"O": [[7.821, 2.165, 1.68], [10.424, 4.96, 7.587], [10.32, 6.827, 5.66], [0.329, 2.844, 9.987], [3.661, 3.337, 1.057], [4.13, 9.901, 4.649], [7.228, 11.059, 1.12], [1.335, 5.758, 10.26], [6.137, 0.387, 4.4], [4.991, 7.328, 0.401], [2.312, 10.133, 2.647], [6.605, 9.283, 3.947], [4.583, 9.843, 2.067], [3.953, 5.809, 9.888], [10.862, 10.459, 3.005], [6.195, 4.948, 1.063], [4.331, 5.468, 4.248], [2.595, 5.572, 2.063], [6.467, 5.806, 10.074], [8.882, 8.809, 4.811], [9.8, 0.299, 5.706], [5.829, 10.043, 6.457], [8.968, 4.205, 2.842], [3.41, 0.892, 1.88], [0.17, 7.41, 7.862], [11.243, 3.755, 5.302], [11.15, 9.369, 5.865], [5.409, 7.823, 8.607], [11.076, 7.956, 3.462], [1.033, 3.801, 0.917], [6.348, 10.854, 9.316], [5.363, 5.285, 7.751], [10.945, 0.001, 7.744], [4.12, 1.722, 5.558], [3.162, 10.32, 11.34], [1.22, 0.215, 5.606], [2.178, 1.097, 8.912], [0.634, 1.112, 0.592], [10.037, 3.116, 0.549], [5.141, 2.461, 3.143], [2.501, 8.678, 6.865], [2.109, 3.205, 3.223], [6.318, 2.17, 8.511], [9.711, 2.519, 7.259], [2.446, 6.249, 7.874], [8.33, 0.435, 8.054], [0.481, 8.888, 0.926], [6.851, 7.078, 5.456], [9.304, 8.877, 1.743], [10.104, 1.781, 2.849], [8.964, 7.043, 8.063], [7.705, 1.424, 10.512], [7.55, 7.34, 0.466], [3.352, 7.728, 3.291], [7.926, 7.068, 3.039], [1.904, 8.542, 9.43], [6.559, 2.946, 5.199], [2.709, 3.739, 9.094], [5.548, 1.688, 0.577], [0.911, 3.013, 7.484], [9.91, 6.35, 1.253], [1.799, 5.936, 4.574]], "Si": [[4.476, 2.096, 1.739], [10.284, 6.611, 7.311], [7.06, 0.863, 9.079], [7.152, 1.151, 0.62], [3.582, 9.291, 3.266], [7.53, 7.974, 4.352], [9.271, 2.868, 2.055], [11.285, 10.957, 6.119], [3.026, 6.127, 3.597], [5.313, 6.29, 9.003], [10.927, 3.586, 6.817], [2.346, 3.956, 1.854], [1.759, 7.835, 8.001], [1.555, 2.543, 8.92], [5.457, 1.897, 4.709], [9.626, 0.889, 7.246], [10.431, 8.286, 4.918], [10.916, 9.104, 2.175], [0.169, 2.567, 0.22], [8.736, 7.356, 1.591], [2.5, 5.38, 9.265], [6.222, 6.324, 0.282], [3.31, 10.737, 1.441], [5.736, 10.286, 4.909]], "Sr": [[8.618, 11.23, 3.219], [2.538, 3.731, 5.526], [10.404, 5.425, 10.535], [3.294, 11.12, 6.975], [11.029, 5.334, 3.471], [7.266, 3.971, 7.167], [2.494, 7.571, 0.203], [7.397, 8.971, 7.848], [0.909, 0.959, 3.189], [0.965, 10.647, 10.33], [5.827, 9.5, 11.252], [4.454, 7.246, 6.228], [5.169, 3.523, 10.28], [6.628, 4.736, 3.386]]}}, "structure_relaxed_by_dft": {"cubic_cell_side_angstrom": 11.283, "positions_angstrom": {"O": [[7.74, 2.022, 1.66], [10.344, 4.881, 7.52], [10.239, 6.697, 5.567], [0.343, 2.753, 9.936], [3.679, 3.383, 1.113], [4.109, 9.91, 4.618], [7.133, 10.84, 0.951], [1.283, 5.638, 10.231], [6.214, 0.377, 4.482], [5.057, 7.26, 0.421], [2.221, 10.094, 2.687], [6.511, 9.127, 3.842], [4.47, 9.796, 2.019], [3.876, 5.821, 9.796], [10.778, 10.355, 3.048], [6.253, 4.85, 0.946], [4.26, 5.42, 4.219], [2.491, 5.567, 2.084], [6.403, 5.738, 9.859], [8.795, 8.668, 4.711], [9.741, 0.273, 5.637], [5.852, 9.708, 6.369], [8.821, 4.177, 2.784], [3.295, 0.949, 1.874], [0.064, 7.377, 7.843], [11.155, 3.631, 5.234], [11.038, 9.217, 5.838], [5.355, 7.911, 8.672], [11.025, 7.853, 3.395], [1.015, 3.676, 1.005], [5.99, 10.995, 9.071], [5.193, 5.457, 7.561], [10.769, 11.201, 7.735], [4.154, 1.695, 5.592], [3.051, 10.269, 11.21], [1.265, 0.168, 5.672], [2.183, 1.022, 8.869], [0.591, 0.996, 0.654], [9.911, 3.031, 0.542], [5.15, 2.374, 3.151], [2.448, 8.571, 6.793], [2.161, 3.22, 3.306], [6.339, 2.412, 8.34], [9.627, 2.463, 7.235], [2.294, 6.112, 7.784], [8.145, 0.397, 7.907], [0.56, 8.854, 0.91], [6.817, 6.797, 5.231], [9.289, 8.812, 1.646], [9.996, 1.778, 2.877], [8.741, 6.876, 7.86], [7.592, 1.435, 10.337], [7.666, 7.186, 0.261], [3.317, 7.703, 3.334], [7.866, 6.999, 2.857], [1.892, 8.4, 9.358], [6.553, 2.998, 5.184], [2.72, 3.671, 9.061], [5.459, 1.629, 0.563], [0.939, 2.953, 7.441], [9.965, 6.277, 1.227], [1.741, 5.933, 4.623]], "Si": [[4.439, 2.08, 1.754], [10.144, 6.511, 7.211], [6.9, 1.011, 8.877], [7.052, 1.076, 0.545], [3.519, 9.269, 3.264], [7.465, 7.823, 4.214], [9.137, 2.816, 2.046], [11.196, 10.795, 6.118], [2.946, 6.109, 3.618], [5.206, 6.342, 8.903], [10.841, 3.497, 6.754], [2.335, 3.932, 1.906], [1.69, 7.724, 7.919], [1.57, 2.472, 8.872], [5.491, 1.893, 4.74], [9.492, 0.847, 7.17], [10.353, 8.167, 4.84], [10.877, 9.039, 2.157], [0.158, 2.46, 0.275], [8.757, 7.277, 1.474], [2.435, 5.305, 9.203], [6.279, 6.254, 0.198], [3.163, 10.688, 1.429], [5.738, 10.151, 4.865]], "Sr": [[8.527, 11.081, 3.109], [2.643, 3.786, 5.609], [10.248, 5.251, 10.421], [3.356, 10.994, 7.035], [10.946, 5.219, 3.419], [7.233, 4.326, 7.021], [2.48, 7.457, 0.235], [7.409, 8.981, 7.917], [0.888, 1.024, 3.333], [0.861, 10.485, 10.202], [5.508, 9.492, 10.95], [4.461, 7.305, 6.093], [5.152, 3.527, 10.203], [6.522, 4.73, 3.334]]}}, "run_times": ["melt and quench on the learned potential PET-MAD-S 1.6 (with VASP's single points, to correct its pressure), 6 runs (100 atoms): 5,838 to 7,046 s each on 4 vCPUs (AMD EPYC).", "r²SCAN+rVV10 relaxation in VASP, 6 runs (100 atoms): 543 to 1,785 s each on 16 vCPUs (AMD EPYC, Intel Xeon).", "r²SCAN response to a field in VASP, 4 runs (100 atoms): 1,488 to 2,584 s each on 16 vCPUs (AMD EPYC).", "r²SCAN+rVV10 force constants in VASP, 4 runs (100 atoms): 424 to 772 s each on 16 vCPUs (AMD EPYC, Intel Xeon).", "r²SCAN+rVV10 elastic constants in VASP, 6 runs (100 atoms): 705 to 1,456 s each on 16 vCPUs (AMD EPYC, Intel Xeon).", "HSE06 levels in VASP, 4 runs (100 atoms): 185 to 322 s each on 16 vCPUs (AMD EPYC, Intel Xeon).", "r²SCAN optical spectrum in VASP, 4 runs (100 atoms): 550 to 1,134 s each on 16 vCPUs (AMD EPYC).", "r²SCAN response to a field in VASP (again, by damped steps, as the Born charges had missed their sum rule) (100 atoms): 1,092 s on 16 vCPUs (Intel Xeon)."]}